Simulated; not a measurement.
{"formula": "SrY2Se4", "space_group": "Pnma", "property": "dielectric response", "method": {"name": "r²SCAN perturbation theory for the field, and r²SCAN+rVV10 finite displacements for the vibrations, at 0 K", "program": "dft", "known_error": "In our tests against measurements, in r²SCAN, electronic permittivities of main-group and closed-shell compounds were typically 4% too high (65 crystals), and static ones under 20 were 4% off (85, mostly measured at room temperature)."}, "notes": ["The indices and the reflectance, at normal incidence, hold well below the gap and above the vibrations, and the polarisability is by Clausius and Mossotti's relation. A single permittivity is a mean over directions, and the single index and the reflectance follow from the mean electronic permittivity. The principal indices are listed lowest first, and the birefringence is their spread.", "Tensors have x along a and y in the plane of a and b, and a Born tensor is that of the atom at its site's listed position, with a row for each direction of the field. An element's sites are numbered in the structure's order.", "The listed frequencies are harmonic, at Γ and transverse, with each degenerate set given once. Stability away from Γ wasn't calculated.", "The remaining notes are on the crystal's structure and ground state.", "The gap in r²SCAN+rVV10 is typically 20 to 30% too narrow, by our tests."], "values": {"static_permittivity": 15.6, "electronic_permittivity": 6.21, "ionic_permittivity": 9.35, "refractive_index": 2.49, "principal_refractive_indices": [2.448, 2.508, 2.52], "birefringence": 0.072, "reflectance_below_the_gap": 0.183, "electronic_polarisability_Å3_per_formula_unit": 29.2, "static_permittivity_tensor": [[16.7, 0, 0], [0, 15.3, 0], [0, 0, 14.6]], "electronic_permittivity_tensor": [[5.99, 0, 0], [0, 6.35, 0], [0, 0, 6.29]], "born_charges_e": [{"site": "Sr", "mean": 2.64, "tensor": [[2.86, 0, -0.01], [0, 2.4, 0], [0.13, 0, 2.65]]}, {"site": "Y1", "mean": 3.85, "tensor": [[3.21, 0, -0.17], [0, 4.09, 0], [-0.04, 0, 4.25]]}, {"site": "Y2", "mean": 3.75, "tensor": [[3.34, 0, -0.42], [0, 4.31, 0], [-0.29, 0, 3.61]]}, {"site": "Se1", "mean": -2.5, "tensor": [[-2.28, 0, -0.13], [0, -2.75, 0], [0.04, 0, -2.46]]}, {"site": "Se2", "mean": -2.58, "tensor": [[-2.93, 0, -0.1], [0, -2.76, 0], [-0.12, 0, -2.05]]}, {"site": "Se3", "mean": -2.53, "tensor": [[-2.19, 0, 0.14], [0, -2.78, 0], [-0.01, 0, -2.63]]}, {"site": "Se4", "mean": -2.63, "tensor": [[-2.01, 0, 0.52], [0, -2.52, 0], [0.62, 0, -3.37]]}], "infrared_active_frequencies_cm-1": [37, 49, 57, 59, 71, 84, 89, 92, 94, 98, 107, 118, 119, 128, 129, 134, 136, 138, 148, 152, 157, 166, 169, 174, 179, 180, 191, 206, 212, 212, 232, 234], "permittivity_that_each_adds": [0.67, 0.03, 0.15, 0.02, 0.05, 0.09, 1.04, 0.12, 0.03, 0.0, 0.48, 0.61, 0.01, 0.0, 0.02, 0.02, 0.0, 0.35, 0.24, 2.28, 0.21, 0.63, 0.02, 0.32, 0.53, 0.92, 0.37, 0.03, 0.02, 0.0, 0.09, 0.01], "other_optical_frequencies_cm-1": [37, 45, 53, 54, 62, 67, 69, 69, 71, 72, 72, 80, 82, 86, 89, 93, 98, 109, 114, 122, 126, 127, 130, 133, 133, 134, 138, 138, 140, 141, 142, 151, 152, 153, 153, 163, 164, 166, 167, 168, 168, 173, 182, 191, 201, 214, 215, 230, 242], "highest_polar_longitudinal_frequency_cm-1": 258}, "structure": {"cell": {"a": 12.524, "b": 4.127, "c": 14.901}, "sites": [["Sr", "4c", 0.2409, 0.25, 0.1648], ["Y", "4c", 0.0643, 0.25, 0.3896], ["Y", "4c", 0.0826, 0.25, 0.9017], ["Se", "4c", 0.09, 0.25, 0.5782], ["Se", "4c", 0.2939, 0.25, 0.8265], ["Se", "4c", 0.3692, 0.25, 0.5298], ["Se", "4c", 0.4747, 0.25, 0.2843]], "relaxed_in": "r²SCAN+rVV10", "starting_structure": "a calculated one from the Materials Project"}, "ground_state": {"method": "r²SCAN+rVV10", "program": "dft", "energy_above_hull_meV_per_atom": 0, "magnetic_order": "none"}, "notes_on_the_results": {"notes": ["Of the 9.35 that the ions add to the mean permittivity, 2.28 comes from the vibration at 152 cm⁻¹ (kinetic energy 49% Se and 46% Y), 1.04 from that at 89 cm⁻¹ (58% Se, 26% Sr and 16% Y) and 0.92 from that at 180 cm⁻¹ (55% Se and 45% Y). The lowest vibration that adds 0.1 or more is at 37 cm⁻¹ (60% Se and 32% Y), and adds 0.67. The polar vibrations' mean frequency, weighted by what each adds and taken over inverse squares, is 95 cm⁻¹.", "The lowest optical vibration's kinetic energy is 58% Se and 32% Y, and the highest one's 53% Se and 44% Y.", "The structure's symmetry forbids piezoelectricity."]}, "run_times": {"this_property": ["r²SCAN+rVV10 finite-difference Γ-point phonons with their ground state (28 atoms, 24 k-points): 4.7 min on 16 vCPUs (AMD EPYC).", "r²SCAN DFPT permittivity and Born charges with their ground state (28 atoms, 24 k-points, further k-points of its own for the field's response): 6.4 min on 4 vCPUs (Intel Xeon 6975P-C).", "Together these used 1.7 vCPU-hours."]}}